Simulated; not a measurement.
{"formula": "Hf(SO4)2", "space_group": "Pnma", "property": "orbital make-up of the electronic states", "method": {"name": "r²SCAN, with Löwdin's projections of the states", "program": "our DFT code", "known_error": "In our tests on 61 crystals, our DFT code and VASP agreed within 0.05 eV on a centre and 1 point on a share nine times in ten, but another choice of orbitals often changes a share by 10 to 60% of itself, and typically moves a centre by 0.1 eV, or by 0.3 for an early metal's d and 0.7 for a metal's p."}, "notes": ["Our DFT code projects the states on free atoms' orbitals, made orthogonal by Löwdin's method, and our own script averages over energy, so counts and shares are approximate.", "A shell's centre is the mean energy of the middle 80% of its filled states, over all its element's atoms, and its marks are the means around their 10% and 90% points. Its count includes its share of the bonds, so a formally empty shell has one too.", "What a shell has below the lowest energy that is counted, as in the 2s bands of N, O and F, is left out, so its count can be short.", "Energies are from the valence-band top, and states are counted down to −12 eV. A shell may have gaps between its marks, so its centre is a mean and needn't be a level. Weight in a distant band can pull a mark far out, and the centre too.", "The shares of the highest filled and the lowest empty state are means over any states that are degenerate with them. Those within 0.3 eV can differ, since a flatter band nearby can outweigh that state.", "The rest of the states lies in shells that aren't named, such as most elements' outer s, or in no orbital, as between the atoms. Most metals' empty p shells aren't projected on, so their neighbours' counts and shares take in part of that weight.", "These states are calculated without spin–orbit coupling, which would split Hf 5d.", "The remaining notes are on the crystal's structure and ground state.", "The gap in r²SCAN is typically 20 to 30% too narrow, by our tests."], "structure": {"cell": {"a": 8.594, "b": 5.447, "c": 10.913}, "sites": [["Hf", "4c", 0.2448, 0.25, 0.1036], ["S", "4c", 0.1467, 0.25, 0.4072], ["S", "4c", 0.4986, 0.25, 0.6554], ["O", "4c", 0.07, 0.25, 0.9677], ["O", "4c", 0.1077, 0.25, 0.746], ["O", "4c", 0.2612, 0.25, 0.307], ["O", "4c", 0.4869, 0.25, 0.1428], ["O", "8d", 0.1057, 0.5327, 0.1621], ["O", "8d", 0.1674, 0.0287, 0.4825]], "relaxed_in": "r²SCAN", "starting_structure": "a calculated one from the Materials Cloud three-dimensional crystals database, as copied in the data set Massive Atomic Diversity"}, "values": {"filled_shells": {"Hf 5d": {"electrons_per_atom": 1.7, "centre_eV": -5.27, "lower_mark_eV": -9.3, "upper_mark_eV": -1.5}, "S 3p": {"electrons_per_atom": 1.2, "centre_eV": -6.5, "lower_mark_eV": -7.8, "upper_mark_eV": -3.0}, "O 2p": {"electrons_per_atom": 4.9, "centre_eV": -3.16, "lower_mark_eV": -7.6, "upper_mark_eV": -0.5}}, "shares_within_0.3_eV_of_the_valence_band_top_percent": {"O 2p": 98, "Hf 5d": 1, "the rest": 1}, "shares_within_0.3_eV_of_the_conduction_band_bottom_percent": {"Hf 5d": 75, "O 2p": 9, "S 3p": 7, "the rest": 9}, "shares_of_the_highest_filled_state_percent": {"O 2p": 98, "the rest": 1}, "shares_of_the_lowest_empty_state_percent": {"Hf 5d": 76, "S 3p": 9, "O 2p": 7, "the rest": 8}}, "ground_state": {"method": "r²SCAN", "program": "our DFT code", "energy_above_hull_meV_per_atom": 0, "magnetic_order": "none"}, "run_times": {"this_property": ["Our DFT code, r²SCAN single point with density of states (44 atoms, 45 k-points, 350-point k-mesh for the density of states): 70 s on 16 vCPUs (AMD EPYC)."]}}